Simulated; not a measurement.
{"formula": "CaMgCuGa", "space_group": "C2/m", "property": "Bader charges", "method": {"name": "r²SCAN, with Bader's analysis of the density", "program": "our DFT code", "known_error": "In our tests on over 100 crystals, our DFT code's and VASP's mean charges of an element differed by 0.01 e in the median, and by about 0.3 e at most, in perchlorates, where our DFT code's match a calculation with all the electrons."}, "notes": ["A Bader charge is not an oxidation state: in a salt it's usually smaller, and in an alloy it also counts how the atoms share the space.", "Our own script averages the atoms' charges, and gives any maximum of the density on a bond between two like atoms of a non-metal or metalloid to those atoms.", "Electrons between the atoms, as in an electride, count as an atom's unless the density has a maximum there."], "values": {"mean_charges_e": {"Ca": 1.33, "Mg": 1.45, "Cu": -1.14, "Ga": -1.64}, "mean_basin_volumes_Å3": {"Ca": 15.5, "Mg": 7.3, "Cu": 25.5, "Ga": 34.7}}, "structure": {"cell": {"a": 12.474, "b": 4.393, "c": 6.08, "beta": 94.03}, "sites": [["Ca", "4i", 0.0788, 0, 0.2781], ["Mg", "4i", 0.2151, 0, 0.8166], ["Cu", "4i", 0.3055, 0, 0.436], ["Ga", "4i", 0.4116, 0, 0.1032]], "relaxed_in": "r²SCAN", "starting_structure": "a calculated one from the Open Quantum Materials Database"}, "ground_state": {"method": "r²SCAN", "program": "our DFT code", "energy_above_hull_meV_per_atom": 97, "magnetic_order": "none"}, "run_times": {"this_property": ["Our DFT code, r²SCAN single point with Bader charges (8 atoms, 576 k-points): 11 s on 16 vCPUs (AMD EPYC)."]}}